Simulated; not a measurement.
{"material": "Si₀.₃₇₅Ge₀.₆₂₅/Si₀.₉₃₇₅Sn₀.₀₆₂₅ on Si(001)", "family": "junctions of silicon, germanium and tin", "design": {"substrate": "Si", "face": "001", "first": "Si0.375Ge0.625", "second": "Si0.9375Sn0.0625"}, "junction": "Si₀.₃₇₅Ge₀.₆₂₅/Si₀.₉₃₇₅Sn₀.₀₆₂₅ on Si(001)", "substrate": "Si", "face": "001", "method": "VASP. Each layer is strained to the substrate's lattice and relaxed in r²SCAN+rVV10. Its band edges are HSE06's, plus the shift that spin–orbit coupling gives the valence edge in r²SCAN. A superlattice of the two, relaxed in r²SCAN, lines them up. An alloy's conduction edge is the centre of its lowest unfolded valley. Its valence edge comes from the centre of its cell's three top levels, split again by the standard three-band formula, with its parents' calculated splitting under this strain and the cell's own strength of spin–orbit coupling.", "check_against_measurements": {"summary": "Against 19 measured junctions on (001), the barrier for holes missed by 0.10 eV on average, which passed narrowly. Most were measured by only one laboratory each, 17 have pure silicon as one side, and only three differ in tin, by up to 10%. The four barriers for electrons all join silicon to alloys with at most 35% germanium, so those in germanium-rich or tin alloys are unchecked, as are junctions of germanium with its tin alloys, the (110) face and the gaps.", "properties": {"barrier for holes": {"bar": "met", "least_change_taken_as_resolved": "0.2 eV"}, "barrier for electrons": {"bar": "missed, with only four measured junctions against the six needed, though those were 0.05 eV off on average", "least_change_taken_as_resolved": "0.2 eV"}}}, "limits": "The atoms are at rest and the interfaces abrupt. Each layer is taken as coherent and uniform, whether or not it could be grown so. This method's gaps are mostly too small, by up to about 0.3 eV in cubic III–V compounds, 0.5 in cubic II–VI ones and 0.9 in ZnO, so it can close a narrow gap that is really open. Against the centre of the top levels in cells of 256 atoms, in r²SCAN without spin–orbit coupling, an alloy's valence edge was mostly within 0.04 eV, but up to 0.12 too low in alloys of very unlike anions, whose highest, partly localised level lay up to 0.18 above it. The small cell also mixes the valleys, so the conduction edge can lie 0.3 eV above the cell's lowest level, and is then uncertain by about 0.1.", "definition": "A barrier is the step in energy that a carrier meets in passing from the first layer into the second, as the mean of the superlattice's two interfaces. For electrons it is the second layer's conduction edge less the first's, and for holes the first layer's valence edge less the second's.", "barriers_eV": {"HSE06": {"electrons": -0.25, "holes": 0.377}, "HSE06 with spin–orbit coupling": {"electrons": -0.25, "holes": 0.403}}, "alignment_as_calculated": "of type II, with electrons in the second layer and holes in the first, whose edges lie 0.44 eV apart", "first_layer": {"material": "Si0.375Ge0.625", "cell": "one special quasirandom structure of 32 atoms", "unstrained_a_by_Vegards_law_A": 5.568, "mean_strain_in_plane_percent": -2.44, "strain_along_growth_axis_percent": 1.58, "mean_tensile_stress_in_plane_GPa": -4.0, "mean_bond_lengths_A": {"Ge–Ge": 2.414, "Si–Ge": 2.374, "Si–Si": 2.342}, "band_gap_eV": {"HSE06": 0.762, "HSE06 with spin–orbit coupling": 0.693}, "HSE06_valleys_above_conduction_edge_eV": {"Δ": [0.0, 0.0, 0.35], "X": [0.14, 0.14, 0.43], "L": [0.5, 0.47, 0.49, 0.51], "Γ": [1.54]}, "splitting_of_top_two_valence_bands_from_its_parents_under_this_strain_eV": 0.109, "small_cells_own_highest_level_above_the_valence_edge_eV": 0.002, "structure_before_relaxing": {"cell_A": [[7.682, 0.0, 0.0], [0.0, 7.682, 0.0], [0.0, 0.0, 11.398]], "symbols": ["Si", "Ge", "Ge", "Ge", "Ge", "Ge", "Si", "Ge", "Si", "Ge", "Si", "Ge", "Ge", "Ge", "Ge", "Ge", "Si", "Si", "Si", "Ge", "Ge", "Ge", "Ge", "Si", "Si", "Ge", "Ge", "Si", "Ge", "Si", "Ge", "Si"], "positions_A": [[0.0, 0.0, 0.712], [1.92, 0.0, 2.137], [1.92, 1.92, 3.562], [0.0, 1.92, 4.987], [0.0, 0.0, 6.411], [1.92, 0.0, 7.836], [1.92, 1.92, 9.261], [0.0, 1.92, 10.686], [0.0, 3.841, 0.712], [1.92, 3.841, 2.137], [1.92, 5.762, 3.562], [0.0, 5.762, 4.987], [0.0, 3.841, 6.411], [1.92, 3.841, 7.836], [1.92, 5.762, 9.261], [0.0, 5.762, 10.686], [3.841, 0.0, 0.712], [5.762, 0.0, 2.137], [5.762, 1.92, 3.562], [3.841, 1.92, 4.987], [3.841, 0.0, 6.411], [5.762, 0.0, 7.836], [5.762, 1.92, 9.261], [3.841, 1.92, 10.686], [3.841, 3.841, 0.712], [5.762, 3.841, 2.137], [5.762, 5.762, 3.562], [3.841, 5.762, 4.987], [3.841, 3.841, 6.411], [5.762, 3.841, 7.836], [5.762, 5.762, 9.261], [3.841, 5.762, 10.686]]}, "structure_after_relaxing": {"cell_A": [[7.682, 0.0, 0.0], [0.0, 7.682, 0.0], [0.0, 0.0, 11.312]], "symbols": ["Si", "Ge", "Ge", "Ge", "Ge", "Ge", "Si", "Ge", "Si", "Ge", "Si", "Ge", "Ge", "Ge", "Ge", "Ge", "Si", "Si", "Si", "Ge", "Ge", "Ge", "Ge", "Si", "Si", "Ge", "Ge", "Si", "Ge", "Si", "Ge", "Si"], "positions_A": [[-0.025, 0.002, 0.735], [1.931, -0.03, 2.095], [1.924, 1.925, 3.511], [-0.035, 1.922, 4.915], [0.006, 0.003, 6.367], [1.933, 0.028, 7.812], [1.95, 1.917, 9.237], [0.021, 1.92, 10.632], [0.003, 3.841, 0.717], [1.932, 3.872, 2.091], [1.949, 5.756, 3.531], [0.024, 5.759, 4.922], [-0.025, 3.837, 6.387], [1.932, 3.815, 7.813], [1.946, 5.766, 9.243], [-0.013, 5.763, 10.656], [3.866, 0.004, 0.688], [5.75, 0.023, 2.09], [5.756, 1.897, 3.484], [3.874, 1.922, 4.916], [3.835, -0.024, 6.333], [5.75, -0.008, 7.786], [5.731, 1.946, 9.206], [3.822, 1.92, 10.631], [3.839, 3.838, 0.671], [5.751, 3.815, 2.087], [5.733, 5.786, 3.507], [3.82, 5.758, 4.921], [3.866, 3.864, 6.354], [5.75, 3.848, 7.788], [5.735, 5.735, 9.213], [3.853, 5.763, 10.652]]}}, "second_layer": {"material": "Si0.9375Sn0.0625", "cell": "one special quasirandom structure of 32 atoms", "unstrained_a_by_Vegards_law_A": 5.5, "mean_strain_in_plane_percent": -1.24, "strain_along_growth_axis_percent": 0.89, "mean_tensile_stress_in_plane_GPa": -2.2, "mean_bond_lengths_A": {"Si–Si": 2.35, "Si–Sn": 2.513}, "band_gap_eV": {"HSE06": 0.889, "HSE06 with spin–orbit coupling": 0.846}, "HSE06_valleys_above_conduction_edge_eV": {"Δ": [0.0, 0.0, 0.15], "X": [0.14, 0.12, 0.23], "L": [1.04, 1.06, 1.06, 1.04], "Γ": [2.07]}, "splitting_of_top_two_valence_bands_from_its_parents_under_this_strain_eV": 0.062, "small_cells_own_highest_level_above_the_valence_edge_eV": 0.03, "structure_before_relaxing": {"cell_A": [[7.682, 0.0, 0.0], [0.0, 7.682, 0.0], [0.0, 0.0, 11.129]], "symbols": ["Si", "Si", "Si", "Si", "Si", "Si", "Si", "Si", "Si", "Si", "Si", "Si", "Si", "Si", "Si", "Si", "Si", "Si", "Si", "Si", "Si", "Sn", "Si", "Si", "Si", "Si", "Si", "Si", "Si", "Si", "Si", "Sn"], "positions_A": [[0.0, 0.0, 0.696], [1.92, 0.0, 2.087], [1.92, 1.92, 3.478], [0.0, 1.92, 4.869], [0.0, 0.0, 6.26], [1.92, 0.0, 7.651], [1.92, 1.92, 9.043], [0.0, 1.92, 10.434], [0.0, 3.841, 0.696], [1.92, 3.841, 2.087], [1.92, 5.762, 3.478], [0.0, 5.762, 4.869], [0.0, 3.841, 6.26], [1.92, 3.841, 7.651], [1.92, 5.762, 9.043], [0.0, 5.762, 10.434], [3.841, 0.0, 0.696], [5.762, 0.0, 2.087], [5.762, 1.92, 3.478], [3.841, 1.92, 4.869], [3.841, 0.0, 6.26], [5.762, 0.0, 7.651], [5.762, 1.92, 9.043], [3.841, 1.92, 10.434], [3.841, 3.841, 0.696], [5.762, 3.841, 2.087], [5.762, 5.762, 3.478], [3.841, 5.762, 4.869], [3.841, 3.841, 6.26], [5.762, 3.841, 7.651], [5.762, 5.762, 9.043], [3.841, 5.762, 10.434]]}, "structure_after_relaxing": {"cell_A": [[7.682, 0.0, 0.0], [0.0, 7.682, 0.0], [0.0, 0.0, 11.097]], "symbols": ["Si", "Si", "Si", "Si", "Si", "Si", "Si", "Si", "Si", "Si", "Si", "Si", "Si", "Si", "Si", "Si", "Si", "Si", "Si", "Si", "Si", "Sn", "Si", "Si", "Si", "Si", "Si", "Si", "Si", "Si", "Si", "Sn"], "positions_A": [[0.002, 0.002, 0.692], [1.902, 0.019, 2.108], [1.901, 1.94, 3.468], [0.016, 1.938, 4.826], [0.109, 0.015, 6.114], [1.897, 0.024, 7.591], [1.916, 1.925, 9.017], [0.019, 1.939, 10.433], [0.024, 3.839, 0.718], [1.903, 3.825, 2.11], [1.92, 5.743, 3.444], [0.017, 5.739, 4.826], [0.002, 3.817, 6.218], [1.902, 3.822, 7.6], [1.808, 5.765, 8.906], [0.031, 5.742, 10.426], [3.842, 0.115, 0.794], [5.782, 0.019, 2.108], [5.78, 1.921, 3.492], [3.822, 1.939, 4.828], [3.726, -0.001, 6.142], [5.775, 0.021, 7.607], [5.758, 2.033, 9.127], [3.817, 1.944, 10.442], [3.826, 3.732, 0.822], [5.784, 3.824, 2.11], [5.761, 5.762, 3.468], [3.822, 5.741, 4.828], [3.839, 3.839, 6.244], [5.781, 3.81, 7.608], [5.885, 5.638, 9.017], [3.82, 5.748, 10.427]]}}, "superlattice_before_relaxing": {"cell_A": [[7.682, 0.0, 0.0], [0.0, 7.682, 0.0], [0.0, 0.0, 33.614]], "symbols": ["Si", "Ge", "Ge", "Ge", "Ge", "Ge", "Si", "Ge", "Si", "Ge", "Si", "Ge", "Ge", "Ge", "Ge", "Ge", "Si", "Si", "Si", "Ge", "Ge", "Ge", "Ge", "Si", "Si", "Ge", "Ge", "Si", "Ge", "Si", "Ge", "Si", "Si", "Ge", "Ge", "Ge", "Si", "Ge", "Si", "Ge", "Si", "Si", "Si", "Ge", "Si", "Ge", "Ge", "Si", "Si", "Si", "Si", "Si", "Si", "Si", "Si", "Si", "Si", "Si", "Si", "Si", "Si", "Si", "Si", "Si", "Si", "Si", "Si", "Si", "Si", "Sn", "Si", "Si", "Si", "Si", "Si", "Si", "Si", "Si", "Si", "Sn", "Si", "Si", "Si", "Si", "Si", "Si", "Si", "Si", "Si", "Si", "Si", "Si", "Si", "Si", "Si", "Si"], "positions_A": [[7.657, 0.002, 0.735], [1.931, 7.652, 2.095], [1.924, 1.925, 3.511], [7.647, 1.922, 4.915], [0.006, 0.003, 6.367], [1.933, 0.028, 7.812], [1.95, 1.917, 9.237], [0.021, 1.92, 10.632], [0.003, 3.841, 0.717], [1.932, 3.872, 2.091], [1.949, 5.756, 3.531], [0.024, 5.759, 4.922], [7.657, 3.837, 6.387], [1.932, 3.815, 7.813], [1.946, 5.766, 9.243], [7.669, 5.763, 10.656], [3.866, 0.004, 0.688], [5.75, 0.023, 2.09], [5.756, 1.897, 3.484], [3.874, 1.922, 4.916], [3.835, 7.658, 6.333], [5.75, 7.674, 7.786], [5.731, 1.946, 9.206], [3.822, 1.92, 10.631], [3.839, 3.838, 0.671], [5.751, 3.815, 2.087], [5.733, 5.786, 3.507], [3.82, 5.758, 4.921], [3.866, 3.864, 6.354], [5.75, 3.848, 7.788], [5.735, 5.735, 9.213], [3.853, 5.763, 10.652], [7.657, 0.002, 12.047], [1.931, 7.652, 13.407], [1.924, 1.925, 14.823], [7.647, 1.922, 16.227], [0.003, 3.841, 12.029], [1.932, 3.872, 13.403], [1.949, 5.756, 14.843], [0.024, 5.759, 16.234], [3.866, 0.004, 12.0], [5.75, 0.023, 13.402], [5.756, 1.897, 14.796], [3.874, 1.922, 16.228], [3.839, 3.838, 11.983], [5.751, 3.815, 13.399], [5.733, 5.786, 14.819], [3.82, 5.758, 16.233], [0.002, 0.002, 17.66], [1.902, 0.019, 19.076], [1.901, 1.94, 20.436], [0.016, 1.938, 21.794], [0.109, 0.015, 23.082], [1.897, 0.024, 24.559], [1.916, 1.925, 25.985], [0.019, 1.939, 27.401], [0.024, 3.839, 17.686], [1.903, 3.825, 19.078], [1.92, 5.743, 20.412], [0.017, 5.739, 21.794], [0.002, 3.817, 23.186], [1.902, 3.822, 24.568], [1.808, 5.765, 25.874], [0.031, 5.742, 27.394], [3.842, 0.115, 17.762], [5.782, 0.019, 19.076], [5.78, 1.921, 20.46], [3.822, 1.939, 21.796], [3.726, 7.681, 23.11], [5.775, 0.021, 24.575], [5.758, 2.033, 26.095], [3.817, 1.944, 27.41], [3.826, 3.732, 17.79], [5.784, 3.824, 19.078], [5.761, 5.762, 20.436], [3.822, 5.741, 21.796], [3.839, 3.839, 23.212], [5.781, 3.81, 24.576], [5.885, 5.638, 25.985], [3.82, 5.748, 27.395], [0.002, 0.002, 28.757], [1.902, 0.019, 30.173], [1.901, 1.94, 31.533], [0.016, 1.938, 32.891], [0.024, 3.839, 28.783], [1.903, 3.825, 30.176], [1.92, 5.743, 31.509], [0.017, 5.739, 32.892], [3.842, 0.115, 28.86], [5.782, 0.019, 30.173], [5.78, 1.921, 31.558], [3.822, 1.939, 32.893], [3.826, 3.732, 28.888], [5.784, 3.824, 30.175], [5.761, 5.762, 31.533], [3.822, 5.741, 32.894]]}, "superlattice_after_relaxing": {"cell_A": [[7.682, 0.0, 0.0], [0.0, 7.682, 0.0], [0.0, 0.0, 33.614]], "symbols": ["Si", "Ge", "Ge", "Ge", "Ge", "Ge", "Si", "Ge", "Si", "Ge", "Si", "Ge", "Ge", "Ge", "Ge", "Ge", "Si", "Si", "Si", "Ge", "Ge", "Ge", "Ge", "Si", "Si", "Ge", "Ge", "Si", "Ge", "Si", "Ge", "Si", "Si", "Ge", "Ge", "Ge", "Si", "Ge", "Si", "Ge", "Si", "Si", "Si", "Ge", "Si", "Ge", "Ge", "Si", "Si", "Si", "Si", "Si", "Si", "Si", "Si", "Si", "Si", "Si", "Si", "Si", "Si", "Si", "Si", "Si", "Si", "Si", "Si", "Si", "Si", "Sn", "Si", "Si", "Si", "Si", "Si", "Si", "Si", "Si", "Si", "Sn", "Si", "Si", "Si", "Si", "Si", "Si", "Si", "Si", "Si", "Si", "Si", "Si", "Si", "Si", "Si", "Si"], "positions_A": [[7.654, -0.021, 0.694], [1.931, 7.643, 2.065], [1.92, 1.93, 3.473], [7.648, 1.925, 4.897], [0.008, 0.006, 6.362], [1.935, 0.03, 7.816], [1.95, 1.919, 9.251], [0.022, 1.923, 10.653], [-0.001, 3.864, 0.653], [1.931, 3.882, 2.043], [1.951, 5.752, 3.511], [0.028, 5.757, 4.913], [7.657, 3.836, 6.384], [1.933, 3.812, 7.817], [1.947, 5.765, 9.255], [7.669, 5.761, 10.678], [3.873, -0.002, 0.665], [5.755, 0.011, 2.07], [5.763, 1.901, 3.45], [3.876, 1.924, 4.887], [3.835, 7.663, 6.323], [5.75, 7.676, 7.79], [5.73, 1.949, 9.22], [3.82, 1.923, 10.652], [3.848, 3.846, 0.625], [5.756, 3.83, 2.053], [5.732, 5.784, 3.499], [3.818, 5.757, 4.912], [3.866, 3.86, 6.346], [5.748, 3.847, 7.791], [5.733, 5.733, 9.225], [3.852, 5.76, 10.675], [7.657, 0.004, 12.072], [1.931, 7.653, 13.438], [1.924, 1.916, 14.877], [7.641, 1.908, 16.293], [0.004, 3.839, 12.066], [1.932, 3.871, 13.454], [1.946, 5.767, 14.89], [0.012, 5.771, 16.283], [3.864, 0.006, 12.023], [5.748, 0.028, 13.429], [5.753, 1.888, 14.845], [3.878, 1.908, 16.3], [3.836, 3.837, 12.017], [5.749, 3.81, 13.44], [5.73, 5.794, 14.848], [3.827, 5.772, 16.281], [-0.005, -0.006, 17.717], [1.927, -0.007, 19.062], [1.939, 1.954, 20.371], [0.02, 1.945, 21.718], [0.111, 0.033, 23.049], [1.891, 0.03, 24.547], [1.916, 1.926, 25.98], [0.026, 1.945, 27.402], [-0.022, 3.844, 17.683], [1.927, 3.845, 18.99], [1.919, 5.724, 20.397], [0.023, 5.733, 21.793], [0.003, 3.8, 23.162], [1.897, 3.816, 24.559], [1.805, 5.764, 25.861], [0.037, 5.737, 27.393], [3.842, -0.034, 17.692], [5.751, -0.018, 19.072], [5.741, 1.922, 20.413], [3.818, 1.944, 21.788], [3.72, 7.682, 23.101], [5.78, 0.026, 24.565], [5.759, 2.037, 26.099], [3.811, 1.951, 27.413], [3.859, 3.872, 17.657], [5.751, 3.857, 19.062], [5.758, 5.757, 20.459], [3.813, 5.733, 21.798], [3.838, 3.836, 23.212], [5.786, 3.804, 24.567], [5.889, 5.634, 25.98], [3.816, 5.742, 27.397], [0.006, 0.003, 28.746], [1.899, 0.024, 30.169], [1.888, 1.9, 31.589], [-0.002, 1.909, 32.971], [0.041, 3.838, 28.8], [1.897, 3.821, 30.245], [1.921, 5.784, 31.545], [-0.014, 5.776, 32.896], [3.842, 0.121, 28.857], [5.79, 0.028, 30.161], [5.8, 1.919, 31.565], [3.848, 1.909, 32.901], [3.809, 3.729, 28.914], [5.791, 3.817, 30.171], [5.765, 5.767, 31.502], [3.859, 5.775, 32.891]]}, "run_times": ["r²SCAN+rVV10 relaxation of a strained layer in VASP, 2 runs (32 atoms): 824 to 1,713 s each on 16 vCPUs (AMD EPYC, Intel Xeon).", "r²SCAN and HSE06 levels of a strained layer in VASP, 2 runs (32 atoms): 352 to 2,712 s each on 16 vCPUs (AMD EPYC, Intel Xeon).", "r²SCAN levels of a strained layer, without and with spin–orbit coupling, in VASP, 2 runs (32 atoms): 290 to 920 s each on 16 vCPUs (AMD EPYC, Intel Xeon).", "r²SCAN relaxation of the superlattice in VASP (96 atoms): 1,023 s on 60 vCPUs (AMD EPYC)."]}